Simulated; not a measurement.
{"formula": "Tl2AlF5", "space_group": "Cmcm", "property": "surface energy and band edges", "of": {"face": "(0 1 0)", "termination": "half a plane of Tl, with F at 0.41 Å beneath it as cut"}, "method": {"name": "r²SCAN on a slab", "program": "dft"}, "notes": ["The cut leaves half of one plane on each side, and a face that ends in a whole plane can have very different values.", "The cut breaks 30.4 Tl–F (2.90 to 3.14 Å) bonds per nm², for the two new faces together.", "The slab is bare and stoichiometric. A learned potential (PET-OMat) chose its cut and starting positions, from which r²SCAN relaxed it.", "The values leave out spin–orbit coupling.", "The remaining notes are on the crystal's structure and ground state.", "Without spin–orbit coupling, the gap in r²SCAN of a halide of Tl or Pb is typically about 10% too narrow.", "With spin–orbit coupling a gap in r²SCAN is usually too narrow, so it needn't be nearer the real one than the gap without."], "caution": "Some of these results are doubtful; see the notes after them.", "structure": {"cell": {"a": 8.831, "b": 8.831, "c": 7.456}, "sites": [["Tl", "8g", 0.2494, 0.252, 0.25], ["Al", "4a", 0, 0, 0], ["F", "4c", 0, 0.0042, 0.25], ["F", "8e", 0.203, 0, 0], ["F", "8f", 0, 0.203, 0.5048]], "relaxed_in": "r²SCAN", "starting_structure": "a measured one from the Crystallography Open Database", "slab": {"atoms": 48, "thickness_A": 13.2, "surface_cell": {"a": 7.46, "b": 8.83, "gamma": 90.0}}}, "values": {"surface_energy_J_per_m2": null, "ionisation_energy_eV": null, "electron_affinity_eV": null}, "ground_state": {"method": "r²SCAN", "program": "dft", "energy_above_hull_meV_per_atom": 12, "magnetic_order": "none"}, "notes_on_the_results": {"notes": ["More than 3.5 Å below the face, neighbouring atoms move 0.5 Å against each other as the slab relaxes, so it may no longer be a piece of this crystal. So its figures are unreliable, and none is given as a value.", "The remaining notes are on the crystal's structure and ground state.", "The crystal's relaxation moved far from the starting structure.", "Its volume ends 6% smaller and its cell's b ends 12% shorter than in the measured structure from which it began, which is beyond the usual error.", "The crystal's structure is within 0.1 Å of space group P4/mmm."], "on_the_method": {"known_error": "None applies, since it gives no value."}}, "run_times": {"this_property": ["The learned potential PET-OMat, first guess at the structure, which DFT may not use (16 atoms): 10 s on 4 vCPUs (AMD EPYC).", "The learned potential PET-OMat, screening and relaxations of candidate slabs, 3 runs (at most 128 atoms): from 52 s (1 face) to 13 min (12 faces) on 16 vCPUs, summing to 16 min.", "r²SCAN relaxation in a fixed cell, 9 runs (cell with vacuum): from 17 s (48 atoms, 6 k-points, 4 steps) to 38 s (48 atoms, 6 k-points, 11 steps) on 16 vCPUs (Intel Xeon), summing to 4.1 min.", "r²SCAN single point, 9 runs (cell with vacuum): from 9 s (32 atoms, 12 k-points) to 29 s (80 atoms, 9 k-points) on 16 vCPUs (Intel Xeon), summing to 2.7 min.", "r²SCAN single point, 7 runs: from 16 s (16 atoms, 48 k-points) to 57 s (48 atoms, 4 k-points, cell with vacuum) on 4 vCPUs (Intel Xeon), summing to 4.2 min.", "r²SCAN single point with band energies, 4 runs (bands at 16 k-points, cell with vacuum): from 41 s (48 atoms, 12 k-points) to 69 s (80 atoms, 9 k-points) on 16 vCPUs (Intel Xeon), summing to 3.5 min.", "r²SCAN single point with band energies, 2 runs (16 atoms, bands at 1 k-point): 12 s (3×3×3 k-mesh) and 15 s (32 k-points) on 4 vCPUs (Intel Xeon).", "HSE06 single point with band energies (16 atoms, 3×3×3 k-mesh, bands at 1 k-point): 18 s on 16 vCPUs (AMD EPYC).", "HSE06 single point, 4 runs (4 k-points, cell with vacuum): from 24 s (32 atoms) to 1.7 min (48 atoms) on 16 vCPUs (Intel Xeon), summing to 5.0 min.", "Together these used 8.6 vCPU-hours.", "These runs were for 5 cuts of its faces together."]}}